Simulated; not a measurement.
{"material": "amorphous SiO₂/largely crystalline HfO₂ with an oxide layer of 50% B and 50% La", "family": "dipole layers between amorphous silica and largely crystalline hafnia", "design": {"dopant": "B", "codopant": "La", "share": 50}, "added_cations_1e14_per_cm2": {"B": 3.63, "La": 3.63}, "method": "Learned potentials made this structure. NEP89 quenched the two films, and PET-MAD relaxed them, and then, with every mass set to 25 u, melted the middle of the stack at 5000 K, held it at 3200 K for 4.5 ps, cooled it to 1400 K in 9 ps and then to 100 K, and relaxed it. r²SCAN at 500 eV (PAW, Γ point, dipole correction) then relaxed it for up to 12 steps, towards 0.12 eV/Å. Atoms tagged 0 stayed where the potentials put them, and those tagged 2 moved as one body. The undoped stacks' and crystalline oxides' values were calculated beforehand in the DFT code, with the same PAW files. A threshold shift is the vacuum step of a blank, which is the same stack with a layer of HfO₂, less this stack's.", "check_against_measurements": "This method missed its check: for six elements, differences between mean shifts were 0.32 V off, where 0.25 was allowed and predicting no change gives 0.44. That supports a large change's direction, and not its size. The other quantities are unchecked.", "limits": "There is no silicon channel, gate metal or fixed charge, and the layer was put at the interface by hand. The potentials have no explicit long-range electrostatics. PET-MAD's energies favour large dipoles more than r²SCAN's do, so it probably exaggerates differences between layers. The slab's free faces can set its gap. The melt's height is fixed by an assumed volume for each oxide, which the added thickness mostly repeats.", "note": "This is one small glass. Its step scatters from glass to glass by 0.6 to 1.2 V, depending on the layer, so only the mean of many is a prediction. A state's shares are as the DFT code divides it among the atoms, and another division would give other shares.", "zero_of_the_shifts": "The blank only adds HfO₂ to HfO₂, which should shift nothing, yet its vacuum step lies 0.26 ± 0.05 V from that of the stack with no layer, for an unknown cause. So the zero of these shifts is unsure by about that much, and those from the blank were mostly more negative than the measured ones.", "threshold_shift_of_all_cells_V": {"mean": -0.439, "standard_error": 0.071, "cells": 127, "mean_from_the_stack_with_no_layer": -0.179}, "r2SCAN": {"vacuum_step_hafnia_less_silica_eV": -0.766, "slab_gap_eV": 4.418, "highest_filled_state_shares": {"O": 0.95, "Si": 0.0, "Hf": 0.05, "B": 0.0, "La": 0.0}, "lowest_empty_state_shares": {"O": 0.53, "Si": 0.04, "Hf": 0.27, "B": 0.02, "La": 0.13}, "threshold_shift_V": -0.232, "largest_force_left_eV_per_angstrom": 0.3, "dopants": {"B": {"effective_coordination_number": 2.97, "oxygen_bond_angstrom": 1.376, "share_of_its_oxygens_on_Si": 0.09, "share_of_its_oxygens_on_Hf": 0.64}, "La": {"effective_coordination_number": 5.27, "oxygen_bond_angstrom": 2.402, "share_of_its_oxygens_on_Si": 0.28, "share_of_its_oxygens_on_Hf": 0.56}}, "Si_O_Si_bridges": 45, "oxygens_on_one_Si": 6, "O_O_bonds": 0}, "structure_from_the_learned_potentials": {"cell_angstrom": [10.5, 10.5, 29.0], "elements": "O O Si Si Si Si O Si O O O Si O O O O O O O O Si Si Si Si O O O O O O O Si O O O O O O Si O Si O O O Si Si Si Si O O Si Si Si O O O Si O O O O O O Si Si Si O O O O O O Hf O O O Hf O Hf O O Hf Hf O Hf O O O O Hf O Hf Hf O O O O O O O O O O O O O O O O Hf O O Hf Hf O Hf O O O O Hf Hf Hf O Hf Hf Hf Hf O O O O O O Hf O O O O Hf Hf O O Hf B B La La O La O O O O O La O B B O O O O O", "tags": "01000011111001110101001001000010001001101101101111101111101100010011000011211122222122212221112211222121211111121222211212121221121122211211212111111111111111111111", "positions_angstrom": [[1.488, 1.186, 6.909], [3.545, 1.401, 9.972], [5.208, 3.607, 6.254], [2.001, 6.512, 8.474], [0.108, 1.765, 7.604], [2.524, 10.424, 6.684], [8.339, 2.044, 9.796], [10.206, 7.567, 11.902], [1.904, 2.475, 11.895], [6.118, 9.506, 12.638], [4.353, 3.268, 11.687], [10.142, 4.735, 7.904], [2.964, 9.984, 8.202], [6.897, 8.273, 10.514], [4.828, 9.712, 10.165], [5.878, 4.794, 15.531], [0.076, 7.246, 5.11], [3.524, 9.658, 14.121], [6.92, 10.474, 6.122], [6.656, 6.992, 14.465], [5.449, 0.636, 6.456], [6.545, 5.991, 6.395], [0.574, 2.191, 12.766], [3.738, 6.014, 6.118], [5.057, 3.62, 7.87], [6.661, 3.85, 9.83], [7.717, 6.801, 5.639], [5.443, 2.107, 5.777], [2.614, 6.814, 5.286], [1.752, 9.341, 5.752], [2.424, 7.114, 9.867], [5.653, 4.68, 8.933], [9.348, 0.839, 7.095], [1.266, 7.563, 7.478], [9.889, 6.029, 12.432], [9.539, 5.99, 7.083], [3.376, 6.123, 7.703], [4.238, 7.852, 11.684], [8.192, 3.611, 10.07], [9.103, 8.836, 6.225], [5.528, 8.838, 11.321], [0.228, 1.438, 9.205], [10.342, 3.314, 7.124], [8.933, 10.176, 10.535], [4.529, 4.869, 11.69], [9.23, 7.217, 6.039], [3.405, 1.987, 11.483], [6.554, 5.393, 14.185], [4.748, 5.326, 10.119], [9.139, 4.488, 9.129], [9.549, 1.123, 10.302], [4.172, 0.146, 9.081], [2.799, 7.116, 11.441], [5.712, 5.181, 12.772], [8.498, 3.963, 11.591], [1.367, 7.676, 12.023], [9.236, 4.628, 12.829], [7.96, 9.428, 8.319], [10.007, 1.536, 11.775], [9.485, 7.771, 10.388], [6.523, 4.466, 5.828], [3.907, 4.44, 5.69], [3.986, 0.092, 5.936], [8.282, 8.852, 9.875], [1.427, 7.761, 5.862], [8.323, 10.082, 6.893], [3.12, 5.625, 12.051], [10.371, 3.57, 13.355], [5.176, 6.732, 5.928], [1.083, 5.178, 8.514], [6.45, 5.825, 8.046], [5.37, 0.556, 8.075], [7.563, 1.584, 19.683], [4.456, 0.121, 18.185], [7.499, 4.32, 22.068], [5.627, 8.084, 19.502], [1.74, 1.242, 15.754], [3.768, 3.164, 18.599], [7.5, 8.101, 23.447], [0.504, 6.854, 21.865], [3.999, 4.326, 22.077], [5.75, 5.437, 22.351], [3.997, 8.104, 23.452], [0.558, 6.269, 18.428], [5.75, 0.193, 22.359], [0.499, 4.325, 22.077], [9.249, 1.555, 23.84], [7.424, 5.674, 18.372], [2.248, 1.56, 23.847], [3.999, 2.856, 23.471], [5.749, 1.557, 23.837], [0.197, 7.6, 19.807], [7.282, 7.098, 19.812], [2.308, 0.599, 20.112], [2.249, 9.252, 23.884], [2.249, 4.005, 23.89], [0.803, 1.18, 13.998], [9.444, 1.26, 17.968], [9.246, 4.0, 23.889], [0.502, 9.579, 22.067], [3.992, 1.607, 21.884], [5.667, 5.582, 20.238], [2.248, 6.81, 23.83], [6.95, 0.124, 18.156], [7.498, 1.602, 21.882], [9.239, 0.377, 20.261], [0.72, 3.526, 18.895], [0.451, 2.812, 15.987], [7.489, 3.169, 18.018], [5.785, 4.343, 18.628], [8.758, 8.318, 19.228], [3.987, 6.855, 21.866], [8.862, 9.797, 17.562], [0.501, 8.102, 23.452], [5.751, 9.248, 23.879], [2.249, 0.198, 22.365], [7.499, 9.575, 22.061], [9.173, 8.334, 16.247], [3.49, 1.414, 14.884], [3.998, 9.579, 22.067], [2.376, 9.697, 18.398], [0.499, 2.855, 23.472], [4.256, 1.524, 19.789], [9.25, 6.805, 23.819], [0.273, 1.609, 19.517], [9.249, 5.436, 22.351], [2.249, 5.442, 22.356], [3.884, 7.117, 19.687], [5.833, 0.445, 20.349], [5.752, 4.002, 23.89], [1.596, 1.058, 17.783], [5.781, 9.162, 16.716], [5.747, 6.808, 23.818], [0.501, 1.607, 21.884], [7.499, 2.853, 23.468], [2.503, 5.558, 20.182], [9.25, 5.902, 20.254], [9.248, 9.246, 23.877], [5.879, 2.856, 19.94], [9.232, 4.533, 18.766], [9.251, 0.192, 22.36], [2.159, 8.335, 20.029], [7.498, 6.849, 21.863], [2.357, 4.606, 18.455], [3.647, 0.511, 13.85], [2.782, 8.987, 15.039], [0.636, 7.292, 16.275], [7.757, 9.084, 14.168], [9.74, 4.639, 16.722], [8.472, 2.507, 15.969], [8.38, 0.323, 15.77], [2.795, 7.639, 15.11], [4.22, 5.658, 18.073], [9.59, 8.535, 13.009], [0.413, 9.101, 18.24], [4.879, 7.078, 16.17], [1.644, 4.826, 16.494], [5.71, 10.083, 17.696], [0.479, 4.099, 16.392], [1.973, 9.668, 15.988], [3.297, 8.007, 17.852], [8.084, 4.699, 14.013], [3.831, 0.846, 12.555], [9.108, 2.97, 20.015]]}, "structure_after_r2SCAN": {"cell_angstrom": [10.5, 10.5, 29.0], "elements": "O O Si Si Si Si O Si O O O Si O O O O O O O O Si Si Si Si O O O O O O O Si O O O O O O Si O Si O O O Si Si Si Si O O Si Si Si O O O Si O O O O O O Si Si Si O O O O O O Hf O O O Hf O Hf O O Hf Hf O Hf O O O O Hf O Hf Hf O O O O O O O O O O O O O O O O Hf O O Hf Hf O Hf O O O O Hf Hf Hf O Hf Hf Hf Hf O O O O O O Hf O O O O Hf Hf O O Hf B B La La O La O O O O O La O B B O O O O O", "tags": "01000011111001110101001001000010001001101101101111101111101100010011000011211122222122212221112211222121211111121222211212121221121122211211212111111111111111111111", "positions_angstrom": [[1.488, 1.186, 6.909], [3.576, 1.488, 9.826], [5.208, 3.607, 6.254], [2.001, 6.512, 8.474], [0.108, 1.765, 7.604], [2.524, 10.424, 6.684], [8.361, 2.031, 9.708], [10.261, 7.574, 11.836], [1.901, 2.634, 11.633], [6.109, 9.665, 12.557], [4.385, 3.313, 11.647], [10.142, 4.735, 7.904], [2.964, 9.984, 8.202], [6.893, 8.283, 10.516], [4.781, 9.679, 10.146], [6.075, 5.11, 15.57], [0.076, 7.246, 5.11], [3.811, 9.873, 14.079], [6.92, 10.474, 6.122], [6.773, 7.221, 14.212], [5.449, 0.636, 6.456], [6.545, 5.991, 6.395], [0.646, 2.301, 12.595], [3.738, 6.014, 6.118], [5.057, 3.62, 7.87], [6.635, 3.782, 9.778], [7.717, 6.801, 5.639], [5.443, 2.107, 5.777], [2.614, 6.814, 5.286], [1.752, 9.341, 5.752], [2.455, 7.116, 9.859], [5.653, 4.68, 8.933], [9.348, 0.839, 7.095], [1.266, 7.563, 7.478], [9.994, 5.979, 12.109], [9.539, 5.99, 7.083], [3.376, 6.123, 7.703], [4.273, 7.866, 11.73], [8.167, 3.583, 10.007], [9.103, 8.836, 6.225], [5.531, 8.876, 11.313], [0.241, 1.391, 9.194], [10.342, 3.314, 7.124], [8.847, 10.213, 10.587], [4.555, 4.913, 11.701], [9.23, 7.217, 6.039], [3.406, 2.084, 11.319], [6.638, 5.617, 14.128], [4.808, 5.377, 10.136], [9.132, 4.501, 9.128], [9.546, 1.115, 10.273], [4.172, 0.146, 9.081], [2.834, 7.143, 11.431], [5.696, 5.232, 12.823], [8.394, 3.918, 11.545], [1.408, 7.736, 11.985], [9.23, 4.696, 12.639], [7.96, 9.428, 8.319], [10.035, 1.539, 11.731], [9.512, 7.868, 10.369], [6.523, 4.466, 5.828], [3.907, 4.44, 5.69], [3.986, 0.092, 5.936], [8.261, 8.885, 9.872], [1.427, 7.761, 5.862], [8.323, 10.082, 6.893], [3.133, 5.656, 12.05], [10.34, 3.63, 13.175], [5.176, 6.732, 5.928], [1.083, 5.178, 8.514], [6.45, 5.825, 8.046], [5.37, 0.556, 8.075], [7.802, 2.261, 19.138], [4.772, 0.795, 17.601], [7.759, 4.96, 21.504], [5.945, 8.734, 19.018], [2.164, 1.804, 15.45], [3.936, 3.783, 17.989], [7.76, 8.74, 22.883], [0.765, 7.494, 21.302], [4.26, 4.965, 21.514], [6.01, 6.076, 21.787], [4.258, 8.743, 22.889], [0.711, 6.831, 17.812], [6.01, 0.832, 21.796], [0.76, 4.964, 21.513], [9.51, 2.195, 23.276], [7.74, 6.303, 17.744], [2.509, 2.199, 23.283], [4.26, 3.495, 22.907], [6.01, 2.197, 23.274], [0.47, 8.14, 19.25], [7.541, 7.655, 19.257], [2.588, 1.185, 19.638], [2.51, 9.892, 23.32], [2.51, 4.644, 23.326], [1.056, 1.382, 13.829], [9.846, 1.831, 17.392], [9.506, 4.64, 23.325], [0.763, 10.218, 21.504], [4.252, 2.246, 21.32], [5.939, 6.194, 19.617], [2.508, 7.449, 23.267], [7.246, 0.762, 17.634], [7.758, 2.242, 21.318], [9.48, 1.003, 19.669], [0.993, 4.138, 18.302], [0.915, 3.359, 15.494], [7.917, 3.787, 17.453], [6.116, 5.002, 17.8], [9.031, 8.916, 18.845], [4.248, 7.494, 21.303], [9.181, 10.363, 17.257], [0.762, 8.742, 22.888], [6.012, 9.888, 23.315], [2.51, 0.838, 21.801], [7.76, 10.214, 21.497], [9.177, 8.777, 16.034], [3.918, 1.726, 14.524], [4.258, 10.219, 21.504], [2.594, 10.26, 17.968], [0.76, 3.495, 22.908], [4.505, 2.179, 19.18], [9.511, 7.445, 23.255], [0.561, 2.249, 19.025], [9.51, 6.075, 21.787], [2.509, 6.082, 21.792], [4.223, 7.721, 19.162], [6.087, 1.139, 19.797], [6.013, 4.641, 23.326], [1.968, 1.696, 17.401], [6.087, 9.797, 16.158], [6.008, 7.448, 23.254], [0.762, 2.247, 21.321], [7.76, 3.493, 22.904], [2.726, 6.196, 19.624], [9.5, 6.463, 19.703], [9.508, 9.885, 23.313], [6.125, 3.502, 19.151], [9.547, 5.124, 18.189], [9.511, 0.832, 21.796], [2.433, 8.88, 19.51], [7.758, 7.488, 21.3], [2.62, 5.261, 17.889], [3.908, 0.696, 13.632], [2.753, 9.42, 14.839], [0.37, 7.504, 15.452], [7.85, 9.463, 14.06], [10.09, 5.179, 16.06], [8.905, 2.883, 15.502], [8.68, 0.714, 15.316], [2.558, 8.086, 14.858], [4.458, 6.336, 17.504], [9.707, 8.34, 13.128], [0.639, 9.752, 17.875], [4.886, 7.818, 15.635], [1.975, 5.44, 15.902], [6.005, 10.732, 17.153], [0.864, 4.653, 15.832], [2.088, 10.254, 15.709], [3.738, 8.747, 17.399], [8.15, 4.932, 13.854], [3.786, 0.854, 12.295], [9.417, 3.588, 19.485]]}, "run_times": ["melt and quench of 2 cells with the learned potential PET-MAD, 64 runs (164 atoms): 2,577 to 6,967 s each on 4 vCPUs (AMD EPYC, Intel Xeon).", "r²SCAN relaxation, 128 runs (164 atoms): 108 to 1,309 s each on 16 vCPUs (AMD EPYC, Intel Xeon).", "HSE06 single point, 4 runs (164 atoms): 462 to 639 s each on 16 vCPUs (AMD EPYC)."]}